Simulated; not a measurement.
{"formula": "Nb2CAs", "space_group": "P6_3/mmc", "property": "relaxed structure and ground state", "method": {"name": "r²SCANh", "program": "dft", "in_general": "The crystal is relaxed with density functional theory in a plane-wave PAW code, using r²SCANh, a hybrid of r²SCAN with a tenth of exact exchange, with spin. DFT starts from a learned potential's guess (PET-MAD or PET-OMat) where that lies near the starting structure, and from the starting structure too where the guess goes far. A few collinear magnetic orders are tried wherever a moment survives, and the relaxation keeps the starting symmetry unless such an order lowers it. All this is at 0 K, for perfectly ordered crystals, without zero-point energy, spin–orbit coupling, a Hubbard U or long-range dispersion forces. Here r²SCAN relaxes each crystal first and searches its magnetic orders. r²SCANh then relaxes it again on a coarser k-mesh, and its energy is corrected to the usual mesh by the change that r²SCAN shows between the two. That leaves an error of about 2 meV per atom in an insulator, and up to 20 in a metal. Where both functionals give a crystal no moments and a gap of over 0.15 eV, and r²SCAN shows that the coarser mesh displaces its structure, that is corrected in the same way."}, "notes": ["r²SCANh began from r²SCAN's result, and ran on a coarser k-mesh. Its energy is corrected to the usual mesh by the change that r²SCAN shows between the two, which in a metal leaves it uncertain by 5 to 20 meV per atom."], "values": {"volume_Å3_per_atom": 14.26, "density_g_per_cm3": 7.94, "formation_energy_eV_per_atom": -0.788, "band_gap_eV": 0.0, "magnetic_order": "none"}, "structure": {"cell": {"a": 3.335, "c": 11.84}, "sites": [["Nb", "4f", "1/3", "2/3", 0.5942], ["C", "2a", 0, 0, 0], ["As", "2c", "1/3", "2/3", 0.25]], "relaxed_in": "r²SCANh", "starting_structure": "a calculated one from the Materials Project", "before_relaxation": {"space_group": "P6_3/mmc", "cell": {"a": 3.357, "c": 11.932}, "sites": [["Nb", "4f", "1/3", "2/3", 0.5947], ["C", "2a", 0, 0, 0], ["As", "2c", "1/3", "2/3", 0.25]]}}, "notes_on_the_results": {"notes": ["Relaxed Nb₂CAs: space group P6_3/mmc, 8 atoms in the primitive cell, 14.26 Å³ per atom, 7.94 g/cm³", "Neighbours: Nb has 3 C at 2.23 Å, 3 As at 2.67 Å and 9 Nb (3 at 2.95 and 6 at 3.34 Å) [NbC₃As₃ octahedron, angles 77 to 97°]. C has 6 Nb at 2.23 Å. As has 6 Nb at 2.67 Å.", "Formation energy: −0.788 eV per atom, from bcc Nb (space group Im-3m), graphite (space group P6_3/mmc) and grey As (space group R-3m).", "Magnetism: no moments. No lower state with moments came from a search in r²SCAN, or from a start with high spins in r²SCANh.", "r²SCAN had relaxed the crystal to 14.37 Å³ per atom.", "Band gap (r²SCANh): none, so it is a metal."]}, "run_times": {"this_calculation": ["r²SCAN single point, 7 runs (8 atoms): from 3 s (192 k-points) to 15 s (98 k-points, spin-polarised) on 4 vCPUs, summing to 61 s.", "r²SCAN relaxation (8 atoms, 484 k-points, 5 steps): 46 s on 4 vCPUs (Intel Xeon).", "r²SCANh single point, 3 runs (8 atoms, 192 k-points): from 18 s to 3.3 min (spin-polarised) on 16 vCPUs, summing to 4.7 min.", "r²SCANh relaxation (8 atoms, 192 k-points, 5 steps): 99 s on 16 vCPUs (AMD EPYC).", "Together these used 1.8 vCPU-hours."]}}